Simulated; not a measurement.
{"property": "core-level binding energies and their shifts (XPS)", "surface": "hydroxylated monoclinic HfO₂(001), with 7.6 bridging OH per nm²", "species": "EtSH (ethanethiol), adsorbed whole. Its S is bonded to 1 Hf of the surface. It accepts 1 hydrogen bond.", "structure_from": "r²SCAN+rVV10 in our DFT code relaxed it, after a search with a learned potential. It's the lowest structure found in which the adsorbate stays whole, and its reactions, which may lead lower, weren't searched for. In that functional it lies at -0.93 eV from the clean slab and the free adsorbate.", "series": ["Core levels after adsorption of ethyl compounds, EtX, on hydroxylated monoclinic HfO₂(001), with 7.6 bridging OH per nm², changing the head group X", "Core levels after adsorption of EtSH on hydroxylated HfO₂, changing its form and face", "Core levels after adsorption of EtSH on monoclinic HfO₂(001), changing how the surface is ended"], "slab": "The slab was cut from the bulk crystal, with 4 trilayers, of which the lowest is held. Water was split on it, at places that were sought with the learned potential PET-MAD and ranked in r²SCAN+rVV10. Its back has the same ending, which is held too. Here its cell has 22 H, 72 O, 32 Hf, 2 C and S in all, on 1.06 nm², which makes 0.95 of the added species per nm².", "definition": "A binding energy is the energy that takes one electron out of that atom's core shell, with the other electrons relaxed and the nuclei held, as in the main line of an X-ray photoelectron spectrum (XPS). It counts from the clean face's vacuum level, with the substrate's own lines held where they are on the clean face, as spectra are aligned in practice. A measured spectrum counts from the sample's Fermi level, and so lies several eV lower, so it's the distances between the lines here, the substrate's included, that compare with one. A shift is this line less the other, so that a positive one is a higher binding energy. Its initial-state part is the change in the depth of the shell's Kohn–Sham level without a hole, and its final-state part is the rest, which is negative where the hole is better screened. Satellites, multiplets and vibrations are left out.", "method": "Plane-wave PAW DFT in VASP 6.6.1, in r²SCAN, HSE06 and PBEsol, all on that one structure, with a cutoff of 450 eV, real-space projectors, Gaussian smearing of 0.05 eV, the Γ point, and the Coulomb kernel cut off across the vacuum. The PAW files are H, O, Hf_sv_GW, C and S_GW. Each energy is the difference of two self-consistent total energies, with and without the hole (ΔSCF). The hole is spherical and has no spin, and the rest of the core is frozen. The runs have no spin. The electron leaves the slab. Our own classical correction turns the thin slab, with a hole in every cell, into a thick solid with one hole. It treats the hole as a charge in a layered dielectric (after Komsa and Pasquarello, Phys. Rev. Lett. 110, 095505, 2013), whose permittivity is the slab's own answer to a field in r²SCAN. With a hole the bands' fillings are held, with few or no empty bands, so VASP's warnings of too few bands and of their order are expected. The energy is minimised until a step gains under 3 meV, or for at most 16 steps (twice, if those still gain over 30), in PBEsol from the ground state's orbitals, and then in each other functional from the last one's. That aims at the state which grows out of the ground state, though where the hole pulls an empty level down, electrons can drift into it. Charges are Bader's, from critic2, and count the hole's own. They're only a rough guide to a shift, since a hole makes its atom's basin swell, and the border between two atoms of one element moves easily. So a species' gain of Bader electrons overstates what the hole draws from the slab, most of all where its atom is bonded to the surface. A bond here is a distance within about 0.4 Å of the sum of two covalent radii.", "scale": "The calculation gives only differences, so each functional is made to match one measured line of each element, which no shift depends on: S 2p3/2 at 170.2 eV in H2S gas (as given by Jolly, 1980); C 1s at 290.84 eV in CH4 gas (as given by Wang and Chong, 2025); Hf 4f7/2 at 14.2 eV from the Fermi level in hafnium (as given by the X-Ray Data Booklet), with HSE06 made to match r²SCAN on HfCl4 gas instead; O 1s at 539.9 eV in H2O gas (as given by Ozaki et al., 2016). ", "known_errors": "Our lab check was on OH, water and small molecules on oxides, half of them on TiO₂. r²SCAN missed 14 measured shifts between two lines of one element in one sample by 0.30 eV on average, or 11% of their mean size (HSE06 by 0.31 eV and PBEsol by 0.29 eV), and by 1.1 at most, and had the right sign in 14 of the 14 of 0.2 eV or more. It missed 4 distances between lines of unlike elements by 0.34 eV on average, or 0.16% (HSE06 by 0.26 eV and PBEsol by 0.53 eV), and by 0.5 at most. That met our own marks. It had no case like this one, with such a species on this sort of substrate, so these values' errors may be larger. A transition metal's own line in a compound is less sure: r²SCAN missed 6 measured shifts of Ti, Cr, Fe and Co between gases by 0.45 eV on average, or 18% (HSE06 by 0.30 eV). The scale of Hf is set in a metallic crystal, and carries over to other materials less well. On such scales r²SCAN's binding energies of gases were off from measurements by -0.1 to +0.1 eV for Sn, -1.2 to -0.3 eV for Ti, -1.1 to -0.3 eV for Cr, +0.3 to +0.4 eV for Fe and +0.2 to +0.9 eV for Co (at most 0.3%), and no other element was tested. A distance between such a line and another element's has that error too, and shifts between like compounds should be surer. On the molecules by which we chose the PAW files, r²SCAN's shifts differed on average from those of all-electron PySCF, whose whole core relaxes, by 0.29 eV for S (6%; 6 molecules; 0.05 eV in the final-state part alone), 0.05 eV for C (1%; 10 molecules; 0.03 eV in the final-state part alone), 0.04 eV for Hf (2%; 3 molecules; 0.25 eV in the final-state part alone) and 0.03 eV for O (2%; 8 molecules; 0.05 eV in the final-state part alone). In tests on a few insulators and semiconductors, a line moved by 0.03 eV on average and 0.16 at most with the holes twice as far apart, at the same coverage (21 holes, in PBEsol); by 0.03 eV on average and 0.10 at most with a thicker slab (9 holes, in PBEsol); by 0.01 eV on average and 0.08 at most with a finer k-mesh (15 holes, in PBEsol); by 0.03 eV on average and 0.13 at most with a cutoff of 600 eV and exact projectors (9 holes, in r²SCAN). Between our thin slabs of one compound, the distance of the substrate's own lines from each other varies by up to about 0.4 eV (0.7 in SrTiO₃). No shift of a surface species from a free molecule was checked against measurements, and such a one also has the error of the face's vacuum level. The lines are for this coverage, and include the field of the species in the other cells. In three PBEsol tests outside metals, a quarter of the coverage moved a line by 0.14 to 0.37 eV, or 14 to 27% of the species' change to the vacuum level. A line also depends on its structure: bonds 0.02 Å shorter moved one molecule's Hf 4f by 0.22 eV.", "substrate": {"about": "Its own lines are of a hole on one atom near the clean slab's middle, which is only 5 Å under its outermost atoms, moved by their initial-state shifts to the mean of that element's atoms there.", "binding_energy_eV": {"Hf 4f7/2": {"r²SCAN": 21.39, "HSE06": 21.39, "PBEsol": 21.0}, "O 1s": {"r²SCAN": 535.3, "HSE06": 535.31, "PBEsol": 535.4}}, "standard_deviation_of_those_atoms'_levels_in_r²SCAN_eV": {"Hf": 0.03, "O": 0.16}, "electronic_permittivity_in_the_slab's_middle_in_r²SCAN": 4.3, "change_of_the_vacuum_level_from_the_clean_face's_in_r²SCAN_eV": -0.66}, "lines": [{"line": "S 2p3/2", "atom": "S1", "which_is": "S in EtSH, bonded to H and C, and to Hf of the surface", "atoms_like_it_with_itself": 1, "bond_lengths_ang": {"H": [1.34], "C": [1.83], "surface Hf": [2.87]}, "hydrogen_bonds": ["accepted from O, 2.53 Å from the H"], "height_over_the_clean_face's_outermost_heavy_atom_ang": 1.5, "binding_energy_eV": {"r²SCAN": 169.0, "HSE06": 169.06, "PBEsol": 168.97}, "shifts": [{"from": "free EtSH's S bonded to H and C", "eV": {"r²SCAN": -0.17, "HSE06": -0.13, "PBEsol": -0.25}, "initial-state_part_in_r²SCAN_eV": 1.31, "final-state_part_in_r²SCAN_eV": -1.48}], "in_r²SCAN": {"bader_charge_without_and_with_the_hole_e": [-0.06, -0.08], "species'_gain_of_bader_electrons_with_the_hole": 0.17, "correction_for_the_hole's_images_already_included_eV": 3.44}}, {"line": "C 1s", "atom": "C2", "which_is": "C in EtSH, bonded to 2 H, C and S", "atoms_like_it_with_itself": 1, "bond_lengths_ang": {"H": [1.09, 1.09], "C": [1.52], "S": [1.83]}, "height_over_the_clean_face's_outermost_heavy_atom_ang": 2.4, "binding_energy_eV": {"r²SCAN": 290.88, "HSE06": 290.96, "PBEsol": 290.85}, "shifts": [{"from": "free EtSH's C bonded to 2 H, C and S", "eV": {"r²SCAN": -0.65, "HSE06": -0.59, "PBEsol": -0.74}, "initial-state_part_in_r²SCAN_eV": 0.65, "final-state_part_in_r²SCAN_eV": -1.3}], "in_r²SCAN": {"bader_charge_without_and_with_the_hole_e": [-0.05, -1.09], "species'_gain_of_bader_electrons_with_the_hole": 0.16, "correction_for_the_hole's_images_already_included_eV": 3.54}}, {"line": "C 1s", "atom": "C3", "which_is": "C in EtSH, bonded to 3 H and C", "atoms_like_it_with_itself": 1, "bond_lengths_ang": {"H": [1.09, 1.09, 1.09], "C": [1.52]}, "height_over_the_clean_face's_outermost_heavy_atom_ang": 2.5, "binding_energy_eV": {"r²SCAN": 290.43, "HSE06": 290.46, "PBEsol": 290.36}, "shifts": [{"from": "free EtSH's C bonded to 3 H and C", "eV": {"r²SCAN": -0.48, "HSE06": -0.45, "PBEsol": -0.56}, "initial-state_part_in_r²SCAN_eV": 0.63, "final-state_part_in_r²SCAN_eV": -1.11}], "in_r²SCAN": {"bader_charge_without_and_with_the_hole_e": [0.08, -1.07], "species'_gain_of_bader_electrons_with_the_hole": 0.1, "correction_for_the_hole's_images_already_included_eV": 3.62}}, {"line": "Hf 4f7/2", "atom": "Hf4", "which_is": "surface Hf bonded to 6 O, and to S of the species", "atoms_like_it_with_itself": 1, "bond_lengths_ang": {"O": [1.99, 2.06, 2.1, 2.14, 2.16, 2.23], "species S": [2.87]}, "height_over_the_clean_face's_outermost_heavy_atom_ang": -1.1, "binding_energy_eV": {"r²SCAN": 21.34, "HSE06": 21.33, "PBEsol": 20.95}, "shifts": [{"from": "the substrate's own line", "eV": {"r²SCAN": -0.06, "HSE06": -0.05, "PBEsol": -0.05}, "initial-state_part_in_r²SCAN_eV": -0.18, "final-state_part_in_r²SCAN_eV": 0.12}], "in_r²SCAN": {"bader_charge_without_and_with_the_hole_e": [2.6, 2.73], "correction_for_the_hole's_images_already_included_eV": 3.04}}], "agreement_of_the_functionals": {"shifts_whose_sign_they_agree_on": 3, "shifts_whose_sign_they_disagree_on": 0, "other_shifts_within_0.1_eV_of_zero_in_one_or_more": 1, "their_mean_span": "0.09 eV, or 28% of the shifts' mean size"}, "clean_face's_top_atoms'_binding_energies_in_r²SCAN_eV": ["Hf bonded to 6 O, 1.2 Å deep: 21.38", "Hf bonded to 7 O, 1.5 Å deep: 21.54"], "structure": {"about": "In Å, with z along the outward normal. The atoms with lines are numbered, and the rest of the species and the slab's nearest atoms follow.", "cell_ang": [[10.179, 0.0, 0.0], [0.0, 10.368, 0.0], [0.0, 0.0, 25.0]], "atoms": ["S1 0.00 0.00 0.00", "C2 1.29 -0.90 0.93", "C3 1.01 -2.39 1.07", "Hf4 -0.78 -0.91 -2.61", "H 1.82 -2.86 1.64", "H 0.07 -2.57 1.59", "H 0.98 -2.87 0.09", "H 1.38 -0.42 1.90", "H 2.20 -0.71 0.36", "H -1.08 -0.55 0.56", "O -2.27 0.10 -1.77", "O 0.46 0.62 -3.21", "O -1.33 -2.37 -4.00", "O -1.62 -2.50 -1.45", "O 1.08 -1.96 -2.27", "O -1.81 0.14 -4.28", "H 1.68 -1.33 -1.82", "H -1.10 -3.18 -1.02", "O 2.94 0.13 -1.75", "H -1.04 2.09 -0.98", "H -3.43 -1.26 -1.79", "O 3.48 -2.50 -1.48", "Hf -2.87 1.61 -2.94", "H 4.05 -3.16 -1.07", "Hf -2.84 -3.57 -2.93", "Hf 2.26 -3.60 -2.97", "Hf -0.24 1.24 -5.20", "O -4.06 -1.93 -2.16", "O -1.59 2.67 -1.51", "Hf -2.46 -1.38 -5.64", "O 2.97 -5.06 -1.76"]}, "run_times": ["the ground state of a slab in VASP, in PBEsol and then r²SCAN and then HSE06, with its answer to a field (129 atoms): 1,652 s on 16 vCPUs (AMD EPYC).", "a core hole of a slab in VASP, in PBEsol and then r²SCAN and then HSE06, 4 runs (129 atoms): 1,563 to 2,467 s each on 16 vCPUs (AMD EPYC, Intel Xeon)."]}